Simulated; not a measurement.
{"formula": "KGaCl4", "space_group": "Pnna", "property": "Bader charges", "method": {"name": "r²SCAN+rVV10, with Bader's analysis of the density", "program": "our DFT code", "known_error": "In our tests on over 100 crystals, our DFT code's and VASP's mean charges of an element differed by 0.01 e in the median, and by about 0.3 e at most, in perchlorates, where our DFT code's match a calculation with all the electrons."}, "notes": ["A Bader charge is not an oxidation state: in a salt it's usually smaller, and in an alloy it also counts how the atoms share the space.", "Our own script averages the atoms' charges, and gives any maximum of the density on a bond between two like atoms of a non-metal or metalloid to those atoms.", "The remaining notes are on the crystal's structure and ground state.", "The gap of a halide in r²SCAN+rVV10 is typically 25 to 35% too narrow, by our tests."], "caution": "The crystal's structure or ground state is in some doubt; see the notes after the results.", "structure": {"cell": {"a": 7.262, "b": 9.621, "c": 9.531}, "sites": [["K", "4d", 0.1804, 0.25, 0.25], ["Ga", "4c", 0.25, 0, 0.6832], ["Cl", "8e", 0.0121, 0.0454, 0.8164], ["Cl", "8e", 0.1663, 0.6768, 0.9459]], "relaxed_in": "r²SCAN+rVV10", "starting_structure": "a measured one from the Crystallography Open Database"}, "values": {"mean_charges_e": {"K": 0.87, "Ga": 1.66, "Cl": -0.63}, "mean_basin_volumes_Å3": {"K": 20.8, "Ga": 10.7, "Cl": 33.4}}, "ground_state": {"method": "r²SCAN+rVV10", "program": "our DFT code", "energy_above_hull_meV_per_atom": 0, "magnetic_order": "none"}, "notes_on_the_results": {"notes": ["The remaining notes are on the crystal's structure and ground state.", "Its volume ends 5% smaller than in the measured structure from which it began, which is beyond the usual error.", "The crystal's relaxation began in space group P2_1/c with 24 atoms in the primitive cell, and ended within 0.03 Å of the higher symmetry of space group Pnna."]}, "run_times": {"this_property": ["Our DFT code, r²SCAN+rVV10 single point with Bader charges (24 atoms, 60 k-points): 16 s on 16 vCPUs (AMD EPYC)."]}}